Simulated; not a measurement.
{"formula": "Sr3ScRhO6", "space_group": "R-3c", "property": "vacancy", "of": {"defect": "Rh vacancy", "charge": 0}, "method": {"name": "r²SCAN supercell, relaxed in a fixed cell", "program": "dft", "known_error": "In 25 pure metals the vacancy's energy was 0.3 eV from the measured one on average and up to 1.1 eV off, and five vacancies other than O's in compounds with a gap were 0.2 to 1.1 eV too low; no alloy or metallic compound was checked, and of magnetic compounds only two oxides, whose O vacancies were 0.3 and 0.9 eV too high."}, "notes": ["It is in a supercell of 88 atoms that repeats every 11.0 Å.", "In the compound the chemical potential of Rh is at most its element's, and wherever it is lower, the vacancy costs less by as much.", "Only the neutral defect was calculated, though in a crystal with a gap a charged one may cost less.", "The remaining notes are on the crystal's structure and ground state.", "In our tests on compounds of Rh, Ir, Pd, Pt or Au with oxygen or a halogen, the gap in r²SCAN was typically 30 to 50% narrower than HSE06's, which may itself be too wide."], "caution": "Some of these results are doubtful; see the notes after them.", "values": {"formation_energy_with_its_atom_put_in_its_element_eV": 3.55, "the_same_with_no_atom_moved_eV": 6.7, "element_as": "fcc Rh (space group Fm-3m)", "change_of_net_moment_muB": null}, "structure": {"cell": {"a": 9.681, "c": 11.036}, "sites": [["Sr", "18e", 0.3695, 0, 0.25], ["Sc", "6a", 0, 0, 0.25], ["Rh", "6b", 0, 0, 0], ["O", "36f", 0.0206, 0.1733, 0.381]], "relaxed_in": "r²SCAN", "starting_structure": "a calculated one from the Materials Project"}, "ground_state": {"method": "r²SCAN", "program": "dft", "energy_above_hull_meV_per_atom": 0, "magnetic_order": "none"}, "notes_on_the_results": {"notes": ["Relaxing moves the nearest atoms: 6 O by 0.16 Å outwards.", "It has no moment in this cell, where both spins share an odd number of electrons equally, though a lone vacancy would have at least one unpaired. A state with 3.0 μB lies 0.29 eV lower in this cell. It was set aside, since it lies higher once each has its estimated correction for band filling. That estimate is rough for such a vacancy, so its moment is unsure. The crystal's gap in r²SCAN is 2.76 eV, and the vacancy leaves 3.0 holes in the valence band or near it. Electrons or holes crowd the band of so small a cell, and an estimate of that, 0.70 eV, has been taken off the energy. Even so, the vacancy's energy can lie 0.5 eV from a lone one's.", "Many real oxides, nitrides and halides trap a hole on one or two anions beside a cation's vacancy, and a functional without exact exchange tends to spread it. So such a vacancy's empty levels may lie much deeper in the gap, and nothing here shows that it is a shallow acceptor.", "A learned potential (PET-OMat) gave DFT its first guess, and found no other low minimum by pushing the atoms around this vacancy. Three further starting structures for DFT had a new bond between two of the vacancy's anions, or one anion moved into the empty site. Those gave no clearly lower form. Also relaxed: the same site from a starting structure with bonded anions, 2.94 eV higher (its largest move is O's 0.87 Å and its shortest new contact is O–O at 1.53 Å)."]}, "run_times": {"this_property": ["The learned potential PET-OMat, relaxations of a supercell with a vacancy (87 atoms, 1 defect position): 39 s on 16 vCPUs (AMD EPYC).", "r²SCAN relaxation in a fixed cell, 9 runs (4 k-points): from 26 s (87 atoms, 5 steps) to 2.8 min (87 atoms, spin-polarised, 13 steps) on 16 vCPUs (AMD EPYC), summing to 10 min.", "r²SCAN single point, 6 runs (87 atoms): from 25 s (3×3×3 k-mesh) to 43 s (4 k-points, spin-polarised) on 16 vCPUs (AMD EPYC), summing to 3.7 min.", "r²SCAN single point, 3 runs: from 9 s (22 atoms, 16 k-points) to 32 s (87 atoms, 4 k-points) on 4 vCPUs (AMD EPYC), summing to 57 s.", "r²SCAN single point, 2 runs (87 atoms, 4 k-points, spin-polarised): 90 to 94 s each on 4 vCPUs (Intel Xeon).", "Together these used 4.1 vCPU-hours.", "Its runs, timed or not, include those on the perfect crystal, but not any shared ones behind its element's energy."]}}